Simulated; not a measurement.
{"formula": "TlFeAlF6", "space_group": "C2", "property": "refractive index and optical absorption", "method": {"name": "r²SCAN+U by independent particles, moved to HSE06's gap, without excitons, local fields, phonons or spin–orbit coupling", "program": "dft", "known_error": "We have no test on magnets, and in our tests on 54 other crystals with direct gaps over 1.2 eV, it missed the refractive index measured below the gap by 3% on average."}, "notes": ["In a magnet one shift for all transitions is crude, and those within an ion's own shell, which colour many such crystals, are missing. If p, d or f levels of Tl form a band edge, spin–orbit coupling mixes them, which can brighten a weak or forbidden transition, though not one that parity forbids, and can shrink the spread between polarisations.", "Spin–orbit coupling, which is left out, narrows the band gap by an estimated 0.16 eV, and may move the onsets by as much.", "The onsets share the error of HSE06's gap. In our tests on 44 magnetic insulators of 3d metals, HSE06 missed the measured gap, mostly an edge of absorption, by 0.7 eV on average, and was usually too wide.", "Coordinates of k are in the reciprocal axes of the conventional cell.", "The remaining notes are on the crystal's structure and ground state.", "The crystal's structure is within 0.1 Å of space group P312.", "In our tests on five chlorides and bromides, the gap in r²SCAN with a U was up to 1.5 eV too narrow. We have tested no fluoride, whose gap may be several eV too narrow.", "With spin–orbit coupling a gap in r²SCAN+U is usually too narrow, so it needn't be nearer the real one than the gap without.", "r²SCAN+U can choose the wrong magnetic order, or give one to a crystal that really has none.", "With a U, an order of the d orbitals can distort a crystal far more than it really does."], "caution": "The crystal's structure or ground state is in some doubt; see the notes after the results.", "structure": {"cell": {"a": 5.265, "b": 9.155, "c": 5.958, "beta": 90.06}, "sites": [["Tl", "2a", 0, 0, 0], ["Fe", "2b", 0, 0.3342, 0.5], ["Al", "2b", 0, 0.6673, 0.5], ["F", "4c", 0.1196, 0.5183, 0.3277], ["F", "4c", 0.1577, 0.8005, 0.3249], ["F", "4c", 0.2129, 0.1792, 0.3309]], "relaxed_in": "r²SCAN+U (U = 2.5 eV on Fe)", "starting_structure": "a calculated one from the Alexandria database"}, "values": {"refractive_index_at_long_wavelengths": 1.53, "electronic_permittivity": 2.33, "refractive_index_at_589_nm": 1.54, "birefringence_at_long_wavelengths": 0.004, "birefringence_at_589_nm": 0.003, "abbe_number": 45, "onset_of_direct_absorption_at_1_per_μm_eV": 6.05, "onset_above_band_gap_eV": 2.05, "onset_of_direct_absorption_at_10_per_μm_eV": 6.48, "direct_absorption_at_589_nm_per_μm": 0, "efficiency_of_an_ideal_solar_cell_0.5_μm_thick_by_direct_absorption_percent": 0.0}, "ground_state": {"method": "r²SCAN+U", "program": "dft", "energy_above_hull_meV_per_atom": 33, "magnetic_order": "ferromagnetic", "kind_of_order_is_decided_in_this_method": false}, "notes_on_the_results": {"notes": ["Every transition is moved up by 0.68 eV, which makes the least direct gap 4.01 eV, as in HSE06. That is also its band gap, to within 0.02 eV.", "The transition across r²SCAN+U's least direct gap, at the zone-boundary point k = (0, 1, 0), is forbidden or nearly so: its Kane energy 2|p|²/m is under 0.01 eV. The first transition at that point whose mean Kane energy is 1 eV or more lies 2.33 eV higher.", "Direct absorption that is under 1 per μm, but can still matter in a thick piece, begins at the least direct gap of 4.01 eV.", "Some polarisation reaches 1 per μm at 6.04 eV, and at 6.29 eV all of them do, a spread of 0.25 eV. The first polarisation lies along b and the last at 3° from c, 90° apart.", "Up to 11 eV, the mean ε₂, smoothed by 0.1 eV, has peaks of 2.0 at 7.3 eV and 2.7 at 8.6 eV.", "The remaining notes are on the crystal's structure and ground state.", "The crystal's relaxation began in space group P312 with 9 atoms in the primitive cell, and didn't keep that symmetry.", "The magnetic order is undecided, since the lowest states are too close to rank with confidence.", "The gap depends on the order: in r²SCAN+U and on the same k-points, another state, with opposed spins and no net moment, has a gap that is 0.06 eV wider."]}, "run_times": {"this_property": ["HSE06 single point with band energies (9 atoms, 36 k-points, bands at 4 k-points, spin-polarised): 46 s on 16 vCPUs (Intel Xeon).", "r²SCAN+U single point with independent-particle optics (9 atoms, 294 k-points, 147-point k-mesh for the optics, 75 bands, k·p interpolation between the k-points, spin-polarised): 49 s on 16 vCPUs (AMD EPYC).", "r²SCAN+U single point with independent-particle optics (9 atoms, 294 k-points, 1 k-point for the optics, 21 empty bands, spin-polarised): 48 s on 16 vCPUs (Intel Xeon).", "Together these used 38 vCPU-minutes."]}}